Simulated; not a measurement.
{"formula": "C16H20N2O2", "space_group": "P1", "property": "refractive index and optical absorption", "method": {"name": "r²SCAN+rVV10 by independent particles, moved to HSE06's gap, without excitons, local fields, phonons or spin–orbit coupling", "program": "dft", "known_error": "In our tests on three crystals of molecules or rare-gas atoms the refractive index was 6 to 9% too high, partly because their relaxed cells are denser than the measured ones."}, "notes": ["Local fields, which are strong in a molecule or a molecular ion, would lower the index most along its bonds, and can halve the birefringence, though they hardly changed a carbonate's.", "The onsets rest on HSE06's gap, which is too narrow in such crystals, and leave out excitons, which lower a real edge and so take back much of that error, or reverse it. In our two tests, that gap lay 0.3 and 0.4 eV above the measured edge of absorption.", "Coordinates of k are in the reciprocal axes of the conventional cell.", "The remaining notes are on the crystal's structure and ground state.", "In a crystal of molecules, the gap in r²SCAN+rVV10 was typically 35 to 45% narrower than by G₀W₀ in our tests."], "values": {"refractive_index_at_long_wavelengths": 1.69, "electronic_permittivity": 2.87, "refractive_index_at_589_nm": 1.72, "refractive_index_at_589_nm_by_polarisation": {"at 54° from a": 1.62, "at 38° from c": 1.74, "at 45° from b": 1.8}, "birefringence_at_long_wavelengths": 0.169, "birefringence_at_589_nm": 0.184, "abbe_number": 37, "onset_of_direct_absorption_at_1_per_μm_eV": 5.48, "onset_above_band_gap_eV": 0.04, "onset_of_direct_absorption_at_10_per_μm_eV": 5.59, "direct_absorption_at_589_nm_per_μm": 0, "efficiency_of_an_ideal_solar_cell_0.5_μm_thick_by_direct_absorption_percent": 0.0}, "structure": {"cell": {"a": 7.316, "b": 7.354, "c": 13.308, "alpha": 89.7, "beta": 100.35, "gamma": 109.8}, "sites": [["C", "1a", 0, 0, 0], ["C", "1a", 0.0046, 0.449, 0.68], ["C", "1a", 0.0219, 0.2309, 0.541], ["C", "1a", 0.0276, 0.6121, 0.6065], ["C", "1a", 0.0311, 0.0288, 0.8901], ["C", "1a", 0.0598, 0.8339, 0.2683], ["C", "1a", 0.1022, 0.3077, 0.6519], ["C", "1a", 0.159, 0.9159, 0.8636], ["C", "1a", 0.1839, 0.427, 0.413], ["C", "1a", 0.2097, 0.5976, 0.3463], ["C", "1a", 0.253, 0.2177, 0.1323], ["C", "1a", 0.3181, 0.9501, 0.0498], ["C", "1a", 0.3548, 0.9718, 0.9396], ["C", "1a", 0.4228, 0.7431, 0.3768], ["C", "1a", 0.4324, 0.9972, 0.5055], ["C", "1a", 0.4562, 0.276, 0.1994], ["C", "1a", 0.4703, 0.8293, 0.4842], ["C", "1a", 0.4742, 0.0763, 0.6053], ["C", "1a", 0.4832, 0.5137, 0.9823], ["C", "1a", 0.5071, 0.51, 0.8813], ["C", "1a", 0.5101, 0.9941, 0.1262], ["C", "1a", 0.5514, 0.742, 0.5655], ["C", "1a", 0.5562, 0.9893, 0.6856], ["C", "1a", 0.5869, 0.4744, 0.1693], ["C", "1a", 0.5949, 0.8218, 0.665], ["C", "1a", 0.6159, 0.4726, 0.0606], ["C", "1a", 0.6635, 0.4631, 0.8566], ["C", "1a", 0.7338, 0.1677, 0.2771], ["C", "1a", 0.7726, 0.4263, 0.0352], ["C", "1a", 0.7959, 0.4209, 0.9338], ["C", "1a", 0.9529, 0.5278, 0.4955], ["C", "1a", 0.9618, 0.6846, 0.4203], ["H", "1a", 0.0662, 0.5098, 0.7586], ["H", "1a", 0.0762, 0.1864, 0.7016], ["H", "1a", 0.1044, 0.1835, 0.8816], ["H", "1a", 0.0938, 0.1364, 0.5162], ["H", "1a", 0.0778, 0.7607, 0.8661], ["H", "1a", 0.1121, 0.7939, 0.2031], ["H", "1a", 0.1537, 0.9802, 0.2988], ["H", "1a", 0.1832, 0.7036, 0.6151], ["H", "1a", 0.1872, 0.9405, 0.7858], ["H", "1a", 0.1939, 0.5365, 0.2689], ["H", "1a", 0.2626, 0.3815, 0.6619], ["H", "1a", 0.2357, 0.796, 0.0574], ["H", "1a", 0.362, 0.5508, 1.0018], ["H", "1a", 0.3709, 0.0697, 0.4444], ["H", "1a", 0.4043, 0.545, 0.8216], ["H", "1a", 0.441, 0.8814, 0.9267], ["H", "1a", 0.4441, 0.1224, 0.932], ["H", "1a", 0.4317, 0.2966, 0.2768], ["H", "1a", 0.4405, 0.857, 0.3226], ["H", "1a", 0.4434, 0.2072, 0.6195], ["H", "1a", 0.5244, 0.668, 0.367], ["H", "1a", 0.5176, 0.5803, 0.1815], ["H", "1a", 0.5828, 0.6123, 0.5494], ["H", "1a", 0.5903, 0.0519, 0.7633], ["H", "1a", 0.6602, 0.7536, 0.727], ["H", "1a", 0.682, 0.4595, 0.7776], ["H", "1a", 0.7291, 0.5162, 0.2219], ["H", "1a", 0.7252, 0.2526, 0.3417], ["H", "1a", 0.747, 0.0312, 0.3031], ["H", "1a", 0.794, 0.4433, 0.4872], ["H", "1a", 0.8655, 0.2456, 0.2458], ["H", "1a", 0.8788, 0.3944, 0.0941], ["H", "1a", 0.847, 0.3684, 0.6765], ["H", "1a", 0.8629, 0.149, 0.5299], ["H", "1a", 0.9184, 0.3839, 0.9157], ["H", "1a", 0.8876, 0.9832, 0.8384], ["H", "1a", 0.9165, 0.0844, 0.0234], ["H", "1a", 0.9205, 0.8472, 0.01], ["H", "1a", 0.9098, 0.8345, 0.2433], ["H", "1a", 0.9443, 0.7043, 0.6211], ["O", "1a", 0.1513, 0.3197, 0.1382], ["O", "1a", 0.2856, 0.3249, 0.4074], ["O", "1a", 0.6152, 0.8963, 0.1206], ["O", "1a", 0.8678, 0.7929, 0.4272], ["N", "1a", 0.0509, 0.3933, 0.4746], ["N", "1a", 0.0626, 0.6909, 0.3442], ["N", "1a", 0.1924, 0.0582, 0.069], ["N", "1a", 0.5529, 0.1322, 0.2013]], "relaxed_in": "r²SCAN+rVV10", "starting_structure": "a measured one from the Crystallography Open Database"}, "ground_state": {"method": "r²SCAN+rVV10", "program": "dft", "energy_above_hull_meV_per_atom": 133, "magnetic_order": "none"}, "notes_on_the_results": {"notes": ["Every transition is moved up by 1.02 eV, which makes the least direct gap 5.46 eV, as in HSE06. That is also its band gap, to within 0.02 eV.", "The transition across r²SCAN+rVV10's least direct gap, at the zone-boundary point k = (0.5, −0.5, 0), is weak: its Kane energy 2|p|²/m is 0.05 eV, as a mean over polarisations. The first transition at that point whose mean Kane energy is 1 eV or more lies 0.44 eV higher.", "The polarisations' onsets lie close together: their spread, from where one reaches 1 per μm to where all do, is 0.05 eV.", "Up to 12 eV, the mean ε₂, smoothed by 0.1 eV, has a peak of 6.2 at 6.3 eV."]}, "run_times": {"this_property": ["HSE06 single point with band energies (80 atoms, 12 k-points, bands at 6 k-points): 46 s on 32 vCPUs (Intel Xeon).", "r²SCAN+rVV10 single point with independent-particle optics (80 atoms, 32 k-points, 16-point k-mesh for the optics, 280 bands, k·p interpolation between the k-points): 94 s on 16 vCPUs (Intel Xeon).", "r²SCAN+rVV10 single point with independent-particle optics (80 atoms, 32 k-points, 1 k-point for the optics, 114 empty bands): 68 s on 16 vCPUs (Intel Xeon).", "Together these used 68 vCPU-minutes."]}}